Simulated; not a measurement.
{"formula": "SrRhPdSb2", "space_group": "P4/nmm", "property": "electric field gradients and quadrupole couplings", "method": {"name": "r²SCAN", "program": "our DFT code", "known_error": "In our tests on 74 crystals, none a known magnet or with a U, 83 quadrupole couplings lay typically 10% from the measured ones, but small ones can be far off, and in four salts with nearly degenerate d orbitals Fe's Mössbauer splittings were mostly 1.6 to 3 times too large."}, "notes": ["The gradients are for atoms at rest. Vzz is the tensor's principal value of largest size. A coupling is the size of eQVzz/h, for the isotope's tabulated quadrupole moment Q (Stone, IAEA, INDC(NDS)-0833, 2021). A site's number counts its element's sites in the structure's order.", "Spin–orbit coupling is left out, which can move the gradients at and beside Sb. In our tests it moved some heavy elements' by next to nothing, and Bi's in Bi₂Se₃ by over half.", "The gradient at Pd is what is left of large parts that cancel. In our repeats of gradients over 0.3 × 10²¹ V/m² that passed our other checks, our DFT code's and VASP's sizes differed by over a quarter at 3 of 36 sites of Pd and 12 of 55 of Pt.", "The gradients are those of the magnetic state, whose order, uneven filling of the orbitals or slight distortion can give a site a gradient or an asymmetry that the structure's symmetry forbids. Where it makes a site's atoms differ, the largest is given. An NQR line leaves out the hyperfine field of that order, which would split it.", "The remaining notes are on the crystal's structure and ground state.", "The magnetic orders were compared without spin–orbit coupling, which is strong on Rh, and can change which is lowest."], "caution": "Some of these results are doubtful; see the notes after them.", "structure": {"origin_choice": 2, "cell": {"a": 4.578, "c": 10.896}, "sites": [["Sr", "2c", 0.25, 0.25, 0.2442], ["Rh", "2a", 0.75, 0.25, 0], ["Pd", "2c", 0.25, 0.25, 0.6356], ["Sb", "2b", 0.75, 0.25, 0.5], ["Sb", "2c", 0.25, 0.25, 0.8784]], "relaxed_in": "r²SCAN", "starting_structure": "a calculated one from the Open Quantum Materials Database"}, "values": {"sites": {"Sr": {"Vzz_1e21_V_per_m2": 0.62, "asymmetry": 0.0, "isotope": "87Sr", "quadrupole_coupling_size_MHz": 4.59, "highest_NQR_line_MHz": 0.765}, "Rh": {"Vzz_1e21_V_per_m2": -2.51, "asymmetry": 0.0}, "Pd": {"Vzz_1e21_V_per_m2": -1.67, "asymmetry": 0.0, "isotope": "105Pd", "quadrupole_coupling_size_MHz": 26.7, "highest_NQR_line_MHz": 8.01}, "Sb1": {"Vzz_1e21_V_per_m2": -21.9, "asymmetry": 0.0, "Vzz_axis": "along c", "isotope": "121Sb", "quadrupole_coupling_size_MHz": 288, "highest_NQR_line_MHz": 86.4}, "Sb2": {"Vzz_1e21_V_per_m2": -1.78, "asymmetry": 0.0, "Vzz_axis": "along c (towards a neighbouring Pd)", "isotope": "121Sb", "quadrupole_coupling_size_MHz": 23.3, "highest_NQR_line_MHz": 7.0}}}, "ground_state": {"method": "r²SCAN", "program": "our DFT code", "energy_above_hull_meV_per_atom": 32, "magnetic_order": "antiferromagnetic", "kind_of_order_is_decided_in_this_method": false}, "notes_on_the_results": {"notes": ["By Löwdin's projections, Sb1's p orbital along the axis of Vzz holds 1.30 electrons, and the two across it 1.04 each on average; Sb2's p orbital along the axis of Vzz holds 1.16 electrons, and the two across it 1.15 each on average. These counts move charge from anions to cations, so they compare only between sites with like neighbours, and to about 0.03 electron. In our tests such counts followed large changes of a gradient, but not always those of about 10%.", "At Sr, Rh and Pd, a coarser mesh of k-points may change the gradient by up to a quarter, or by 0.04 × 10²¹ V/m² where it is small.", "The remaining notes are on the crystal's structure and ground state.", "The crystal lies 32 meV per atom above another structure of this formula, one from OQMD in space group P4/nmm too but with its atoms arranged differently.", "The magnetic order is undecided, since the lowest states are too close to rank with confidence. Only some starts reach its moments, and DFT often gives such a metal moments that the real one lacks, so this one's may not be real."]}, "run_times": {"this_property": ["Our DFT code, r²SCAN single point with electric field gradients, 2 runs (20 atoms, spin-polarised): 81 s (256 k-points) and 93 s (392 k-points) on 16 vCPUs.", "Our DFT code, r²SCAN single point (20 atoms, 256 k-points, spin-polarised): 97 s on 16 vCPUs (AMD EPYC).", "Together these used 72 vCPU-minutes."]}}